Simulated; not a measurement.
{"formula": "Ca2LaSbO6", "space_group": "Pc", "property": "electronic permittivity and Born charges", "method": {"name": "HSE06 perturbation theory, with the ions held, on the structure from r²SCAN", "program": "dft", "known_error": "In our tests of HSE06 on 19 crystals without moments, the electronic permittivity was typically 2% from the measured one, and at worst 35% too low."}, "notes": ["The indices and the reflectance, at normal incidence, hold well below the gap and above the vibrations, and the polarisability is by Clausius and Mossotti's relation. A single permittivity is a mean over directions, and the single index and the reflectance follow from the mean electronic permittivity. The principal indices are listed lowest first, and the birefringence is their spread.", "Tensors have x along a and y in the plane of a and b, and a Born tensor is that of the atom at its site's listed position, with a row for each direction of the field. An element's sites are numbered in the structure's order.", "The structure's stability wasn't tested in HSE06.", "The values leave out spin–orbit coupling.", "The remaining notes are on the crystal's structure and ground state.", "The gap in r²SCAN is typically 20 to 30% too narrow, by our tests."], "structure": {"cell": {"a": 5.67, "b": 5.891, "c": 9.947, "beta": 124.74}, "sites": [["Ca", "2a", 0, 0.1965, 0], ["Ca", "2a", 0.2312, 0.2475, 0.7476], ["La", "2a", 0.4639, 0.3012, 0.4945], ["Sb", "2a", 0.7293, 0.249, 0.2456], ["O", "2a", 0.0651, 0.0664, 0.2983], ["O", "2a", 0.3927, 0.4312, 0.1938], ["O", "2a", 0.4859, 0.0288, 0.6801], ["O", "2a", 0.6156, 0.2963, 0.0171], ["O", "2a", 0.8511, 0.1983, 0.4758], ["O", "2a", 0.9708, 0.4693, 0.8123]], "relaxed_in": "r²SCAN", "starting_structure": "a calculated one from the Alexandria database"}, "values": {"electronic_permittivity": 3.62, "refractive_index": 1.9, "principal_refractive_indices": [1.888, 1.907, 1.913], "birefringence": 0.025, "reflectance_below_the_gap": 0.097, "electronic_polarisability_Å3_per_formula_unit": 15.2, "electronic_permittivity_tensor": [[3.66, 0, 0.02], [0, 3.64, 0], [0.02, 0, 3.57]], "born_charges_e": [{"site": "Ca1", "mean": 2.42, "tensor": [[2.49, 0.11, 0.07], [0.03, 2.47, 0.04], [-0.02, 0.1, 2.31]]}, {"site": "Ca2", "mean": 2.52, "tensor": [[2.49, 0.15, -0.18], [-0.01, 2.6, 0.08], [0.07, 0.13, 2.48]]}, {"site": "La", "mean": 4.04, "tensor": [[4.18, 0.22, 0.14], [0.26, 4.12, 0], [-0.05, 0.18, 3.82]]}, {"site": "Sb", "mean": 4.53, "tensor": [[4.53, 0.1, -0.01], [0.25, 4.51, -0.1], [0.18, 0.02, 4.55]]}, {"site": "O1", "mean": -2.28, "tensor": [[-2.49, 0.21, -0.33], [0.21, -2.31, -0.2], [-0.39, -0.22, -2.05]]}, {"site": "O2", "mean": -2.21, "tensor": [[-2.38, 0.25, 0.13], [0.24, -2.2, 0.2], [0.12, 0.16, -2.03]]}, {"site": "O3", "mean": -2.3, "tensor": [[-2.04, 0.18, 0.03], [0.27, -2.83, 0.58], [0.01, 0.6, -2.03]]}, {"site": "O4", "mean": -2.22, "tensor": [[-1.92, 0.24, 0.14], [0.23, -2.22, 0.2], [0.14, 0.17, -2.53]]}, {"site": "O5", "mean": -2.3, "tensor": [[-2.65, 0.27, 0.36], [0.26, -1.73, 0.09], [0.29, 0.07, -2.52]]}, {"site": "O6", "mean": -2.2, "tensor": [[-2.2, 0.26, -0.35], [0.24, -2.4, 0.05], [-0.35, 0.05, -2.0]]}]}, "ground_state": {"method": "r²SCAN", "program": "dft", "energy_above_hull_meV_per_atom": 0, "magnetic_order": "none"}, "run_times": {"this_property": ["HSE06 single point (20 atoms, 12 k-points): 17 s on 16 vCPUs (Intel Xeon).", "HSE06 DFPT permittivity and Born charges with their ground state (20 atoms, 12 k-points, further k-points of its own for the field's response): 2.6 min on 16 vCPUs (Intel Xeon).", "Together these used 46 vCPU-minutes."]}}